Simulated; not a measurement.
{"formula": "LiVO2", "space_group": "R-3m", "property": "sound speeds, the Debye temperature, and rough estimates of the thermal conductivity", "method": {"name": "Christoffel's equation for sound, starting from the crystal as relaxed in revPBE", "program": "dft", "run_in": "revPBE", "by_quantity": ["Debye temperature, longitudinal speed of sound, transverse speed of sound: revPBE, from the elastic constants"], "in_general": "The elastic constants, from strained cells in the ground state's own method, give the speeds and the Debye temperature. Cahill's model gives the conductivity of a glass, and Slack's formula a rough one for the crystal, with no scattering calculated and the anharmonicity guessed from Poisson's ratio. In our test on 51 measured crystals, with r²SCAN's elastic constants, Slack's was typically off by a factor of 2.6, either way. The ground state's own program gives the stresses. Our own scripts fit the elastic constants to them, and apply the published formulas.", "caveats": ["The ground state's runs didn't search the filling of the open d or f shell, so a state of lower energy, perhaps with a gap, may have been missed."]}, "values": {"longitudinal_sound_speed_of_a_polycrystal_in_km/s": 7.24, "shear_sound_speed_of_a_polycrystal_in_km/s": 4.2, "Debye_mean_of_the_sound_speeds_in_km/s": 4.61, "highest_sound_speed_in_any_direction_in_km/s": 7.96, "lowest_sound_speed_in_any_direction_in_km/s": 3.39, "acoustic_impedance_of_a_polycrystal_in_MRayl": 29.7, "Debye_temperature_from_the_elastic_constants_in_K": 657, "least_lattice_thermal_conductivity_at_300_K_by_Cahill's_model_in_W/(m_K)": 1.52, "lattice_thermal_conductivity_at_300_K_by_Slack's_formula_in_W/(m_K)": null}, "structure": {"cell": {"a": 2.895, "c": 15.034}, "sites": [["Li", "3a", 0, 0, 0], ["V", "3b", 0, 0, 0.5], ["O", "6c", 0, 0, 0.2443]], "relaxed_in": "revPBE", "starting_structure": "a calculated one from the Materials Project"}, "notes_on_the_results": {"notes": ["Sound, from the elastic constants by the DFT code's revPBE: in a polycrystal 7.24 km/s lengthwise and 4.20 in shear, from a bulk modulus of 119 GPa, a shear modulus of 72.5 GPa and a density of 4.10 g/cm³. Its acoustic impedance is 29.7 MRayl.", "The three waves' speeds in km/s are 7.94, 4.88 and 3.39 along a; 7.38, 3.45 and 3.45 along c. Over all directions they range from 3.39 to 7.96.", "Debye temperature: 657 K, from a mean speed of 4.61 km/s, which is over the single crystal's directions and weights the slowest waves most.", "Cahill's model gives 1.52 W/(m K) at 300 K for the conductivity that its lattice would have as a glass, which is roughly the least that it could have.", "In revPBE it is a metal, whose electrons carry and scatter heat, so Slack's estimate is left out."]}, "run_times": {"this_calculation": ["revPBE relaxation in a fixed cell for the elastic constants, 9 runs (16 atoms, 1,440 k-points, spin-polarised): from 77 s (3 steps) to 12 min (9 steps) on 16 vCPUs, summing to 58 min."]}}